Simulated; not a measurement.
{"formula": "K3LiCe3S8", "space_group": "R-3m", "property": "Bader charges", "method": {"name": "r²SCAN+rVV10, with Bader's analysis of the density", "program": "our DFT code", "known_error": "In our tests on over 100 crystals, our DFT code's and VASP's mean charges of an element differed by 0.01 e in the median, and by about 0.3 e at most, in perchlorates, where our DFT code's match a calculation with all the electrons."}, "notes": ["Sites are numbered by element in the order of the structure's list, and are given only where an element's atoms differ by 0.05 e or more.", "A Bader charge is not an oxidation state: in a salt it's usually smaller, and in an alloy it also counts how the atoms share the space.", "Our own script averages the atoms' charges, and gives any maximum of the density on a bond between two like atoms of a non-metal or metalloid to those atoms.", "The remaining notes are on the crystal's structure and ground state.", "r²SCAN leaves the 4f electron of trivalent Ce at the Fermi level, which can make an insulator a metal. A partly filled 4f shell has several states in r²SCAN, and a calculation can end in one that is up to 0.1 eV per atom above the lowest."], "caution": "The crystal's structure or ground state is in some doubt; see the notes after the results.", "structure": {"cell": {"a": 8.101, "c": 21.698}, "sites": [["K", "9d", 0.5, 0, 0.5], ["Li", "3a", 0, 0, 0], ["Ce", "9e", 0.5, 0, 0], ["S", "6c", 0, 0, 0.2635], ["S", "18h", 0.1616, 0.8384, 0.6016]], "relaxed_in": "r²SCAN+rVV10", "starting_structure": "a calculated one from the Alexandria database"}, "values": {"mean_charges_e": {"K": 0.82, "Li": 0.91, "Ce": 1.96, "S": -1.16}, "charges_of_unlike_sites_e": {"S1": -1.2, "S2": -1.14}, "mean_basin_volumes_Å3": {"K": 21.7, "Li": 4.2, "Ce": 18.5, "S": 35.0}}, "ground_state": {"method": "r²SCAN+rVV10", "program": "our DFT code", "energy_above_hull_meV_per_atom": 83, "magnetic_order": "none"}, "notes_on_the_results": {"notes": ["The remaining notes are on the crystal's structure and ground state.", "At its size, the gap in r²SCAN+rVV10 is typically 20 to 40% too narrow, by our tests, and can be under half the real one.", "Its Ce comes out tetravalent, with no moment, which is doubtful in a compound without N, O, F or Cl: in our tests Ce was trivalent in all 30 such compounds that had a gap and a measured structure, though most of their formulas ask for that. So the real crystal, if it exists, may have moments on Ce, and then a narrower gap or none, whatever the method's usual error."]}, "run_times": {"this_property": ["Our DFT code, r²SCAN+rVV10 single point with Bader charges (15 atoms, 100 k-points): 27 s on 4 vCPUs (AMD EPYC)."]}}